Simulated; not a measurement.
{"formula": "Cu3Au8Al2", "space_group": "C2/m", "property": "electric field gradients and quadrupole couplings", "method": {"name": "r²SCAN", "program": "dft", "known_error": "These runs use's own PAW data, which differ from the ground state's."}, "notes": ["The gradients are for atoms at rest. Vzz is the tensor's principal value of largest size. A coupling is the size of eQVzz/h, for the isotope's tabulated quadrupole moment Q (Stone, IAEA, INDC(NDS)-0833, 2021). A site's number counts its element's sites in the structure's order.", "Spin–orbit coupling is left out, which can move the gradients at and beside Au. In our tests it moved some heavy elements' by next to nothing, and Bi's in Bi₂Se₃ by over half."], "caution": "Some of these results are doubtful; see the notes after them.", "structure": {"cell": {"a": 10.889, "b": 7.328, "c": 5.522, "beta": 99.38}, "sites": [["Cu", "2a", 0, 0, 0], ["Cu", "4h", 0, 0.1673, 0.5], ["Au", "4i", 0.1941, 0, 0.3206], ["Au", "4i", 0.4133, 0, 0.6505], ["Au", "8j", 0.1222, 0.3035, 0.9184], ["Al", "4i", 0.1955, 0, 0.7761]], "relaxed_in": "r²SCAN", "starting_structure": "a calculated one from the Alexandria database"}, "values": {"sites": {"Cu1": {"Vzz_1e21_V_per_m2": 2.62, "asymmetry": 0.05, "isotope": "63Cu", "quadrupole_coupling_size_MHz": 13.9, "highest_NQR_line_MHz": 6.96}, "Cu2": {"Vzz_1e21_V_per_m2": 0.8, "asymmetry": 0.3, "isotope": "63Cu", "quadrupole_coupling_size_MHz": 4.23, "highest_NQR_line_MHz": 2.15}, "Au1": {"Vzz_1e21_V_per_m2": 14.3, "asymmetry": 0.39, "Vzz_axis": "along b", "isotope": "197Au", "quadrupole_coupling_size_MHz": 189, "highest_NQR_line_MHz": 97.0}, "Au2": {"Vzz_1e21_V_per_m2": 12.6, "asymmetry": 0.58, "Vzz_axis": "along b", "isotope": "197Au", "quadrupole_coupling_size_MHz": 167, "highest_NQR_line_MHz": 88.2}, "Au3": {"Vzz_1e21_V_per_m2": -9.31, "asymmetry": 0.39, "Vzz_axis": "at 30° to its shortest bond (to Al)", "isotope": "197Au", "quadrupole_coupling_size_MHz": 123, "highest_NQR_line_MHz": 63.1}, "Al": {"Vzz_1e21_V_per_m2": -1.25, "asymmetry": 0.09, "isotope": "27Al", "quadrupole_coupling_size_MHz": 4.43, "highest_NQR_line_MHz": 1.33}}}, "ground_state": {"method": "r²SCAN", "program": "dft", "energy_above_hull_meV_per_atom": 59, "magnetic_order": "none"}, "notes_on_the_results": {"notes": ["By Löwdin's projections in the DFT code, Au1's d orbitals hold 9.74 electrons, and dxy + dx²−y² − (dxz + dyz)/2 − dz² is −0.10, with z along the axis of Vzz; Au2's d orbitals hold 9.73 electrons, and dxy + dx²−y² − (dxz + dyz)/2 − dz² is −0.07, with z along the axis of Vzz; Au3's d orbitals hold 9.71 electrons, and dxy + dx²−y² − (dxz + dyz)/2 − dz² is +0.06, with z along the axis of Vzz. These counts move charge from anions to cations, so they compare only between sites with like neighbours, and to about 0.03 electron. A positive imbalance makes Vzz more positive, but uneven p orbitals, which aren't counted, often outweigh it.", "The gradient at Au1, Au2 and Au3 is less sure than the known error says. Those of linear gold(I) were 11 to 38% too small, and those of square-planar gold(III) up to 1.9 mm/s off, most of all where the measured one is near zero.", "At Cu1, Cu2 and Al, a coarser mesh of k-points may change the gradient by up to a quarter, or by 0.04 × 10²¹ V/m² where it is small."]}, "run_times": {"this_property": ["r²SCAN single point with electric field gradients (13 atoms, 972 k-points): 72 s on 16 vCPUs (Intel Xeon).", "r²SCAN single point with electric field gradients on a coarser k-mesh as a check (13 atoms, 448 k-points): 89 s on 4 vCPUs (Intel Xeon).", "r²SCAN single point (13 atoms, 448 k-points): 50 s on 16 vCPUs (Intel Xeon).", "Together these used 38 vCPU-minutes."]}}